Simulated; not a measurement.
{"formula": "Ru4RhPt4", "space_group": "I4/mmm", "property": "Mössbauer parameters", "of": {"nucleus": "99Ru"}, "method": {"name": "r²SCAN", "program": "dft", "known_error": "In our tests its isomer shifts missed 11 measured ones by 0.06 mm/s on average, of a range of 1.9."}, "notes": ["The parameters are for atoms at rest. Velocities are for the γ ray of 89.4 keV. The coupling is eQVzz, for the excited level's tabulated quadrupole moment Q of +231 mb (Stone, IAEA, INDC(NDS)-0833, 2021).", "The isomer shift is against Ru metal, from the density at the nucleus by a straight line that is fitted to the measured shifts of 11 sites. Four of those are complex ions, which we calculated in salts of our own choice. We haven't compared this nucleus's calculated couplings with measured ones.", "Spin–orbit coupling is left out, which can move the gradients at and beside Pt. In our tests it moved some heavy elements' by next to nothing, and Bi's in Bi₂Se₃ by over half."], "values": {"sites": {"Ru": {"isomer_shift_mm_per_s": -0.14, "quadrupole_coupling_mm_per_s": -0.13, "Vzz_1e21_V_per_m2": -1.63, "asymmetry": 0.57, "Vzz_axis": "at right angles to c (towards a neighbouring Pt)"}}}, "structure": {"cell": {"a": 8.196, "c": 3.834}, "sites": [["Ru", "8i", 0.3452, 0, 0], ["Rh", "2a", 0, 0, 0], ["Pt", "8h", 0.3321, 0.3321, 0]], "relaxed_in": "r²SCAN", "starting_structure": "a calculated one from the Alexandria database"}, "ground_state": {"method": "r²SCAN", "program": "dft", "energy_above_hull_meV_per_atom": 11, "magnetic_order": "none"}, "notes_on_the_results": {"notes": ["By Löwdin's projections, Ru's d orbitals hold 7.17 electrons, and dxy + dx²−y² − (dxz + dyz)/2 − dz² is −0.05, with z along the axis of Vzz. These counts move charge from anions to cations, so they compare only between sites with like neighbours, and to about 0.03 electron. A positive imbalance makes Vzz more positive, but uneven p orbitals, which aren't counted, often outweigh it."]}, "run_times": {"this_property": ["r²SCAN single point with electric field gradients (9 atoms, 3,000 k-points): 18 s on 16 vCPUs (AMD EPYC).", "r²SCAN single point with electric field gradients (9 atoms, 1,536 k-points): 37 s on 4 vCPUs (AMD EPYC).", "r²SCAN single point (9 atoms, 648 k-points): 27 s on 4 vCPUs (AMD EPYC).", "Together these used 9.1 vCPU-minutes."]}}